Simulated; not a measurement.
{"film": "RuSi", "face": "CsCl-type RuSi(110)", "precursor": "RuCl4", "co_reactants": ["SiCl4", "H2"], "about": "A calculated cycle of thermal atomic layer deposition (ALD), in growth on one face of the film itself, so it says nothing of nucleation on another material. Its values are calculated, and use a measurement only where they say so. The precursor and the process may never have been tried, and volatility wasn't calculated. * marks an adsorbed species, (g) a gas and (s) a solid. Formulas show which atoms are joined, and no multiple bonds.", "caveat": "In rev-vdW-DF2's tests of this slab with Cl, CO and an adatom, a finer k-mesh than the energies' moved an energy of adsorption by up to 0.03 eV (1.5%), a wider cell (where the site was the same) by 0.02 eV (1.1%), and more held layers by 0.04 eV (2.2%), where the percentages are of those energies' mean size. The film is taken to be this form of the crystal, though it may grow in another, or be amorphous.", "series": ["Thermal ALD on CsCl-type RuSi(110) with SiCl4 and then H2, in which the metal's precursor changes", "Thermal ALD on CsCl-type RuSi(110) from RuCl4, in which the co-reactant changes", "Thermal ALD from RuCl4 and SiCl4 and then H2, in which the film or its face changes"], "conditions": "RuCl4 at 10 Pa for 2 s, then SiCl4 at 100 Pa for 10 s, then H2 at 100 Pa for 10 s, each followed by 5 s in vacuum. Single RuCl4 units are in equilibrium with larger molecules, which are taken to land as such units with no barrier.", "method": {"slab": "The slab was cut from the crystal at rev-vdW-DF2's lattice (a = 2.931 Å), and is 6.3 Å thick, with its lowest 50% of atoms held and Ru and Si outermost. In rev-vdW-DF2 it had the lowest surface energy of 8 endings of 5 low-index faces that aren't polar, each in its smallest cell, at chemical potentials midway between those of the film's equilibria with its two neighbouring solids.", "dft": "Plane-wave PAW DFT in our DFT code. Each adsorbed fragment and each step was calculated alone on a slab about 11 to 14 Å wide. Learned potentials proposed poses and paths, and rev-vdW-DF2 gave the structures and the adsorbates' harmonic vibrations. r²SCAN+rVV10, optB88-vdW and RPBE are single points on those. optB88-vdW is close kin to rev-vdW-DF2, so their agreement shows little. RPBE has no dispersion, and can leave a molecule unbound on those structures, which acts as a false barrier to its landing, so its kinetics means little for bulky precursors.", "network": "The steps were listed by rule: the loss of each ligand, the scissions of small fragments, chosen transfers of H and of ligands, and the ways to volatile products. A step outside that list may be faster. A metal complex or silane that any of our cycles doses is taken only in the pose in which it lands, even where a step makes it on the face. Some have a form that is lower by 0.2 to about 2 eV, so such a step can be far too slow.", "rates": "Harmonic transition-state theory, on the adsorbates' own modes less a saddle's lowest, with those under 50 cm⁻¹ raised to that, and ideal gases with their full entropy. There's no tunnelling, and equivalent paths count once. Diffusion and a molecule's landing in its adsorbed state are assumed to have no barrier. An atom joins or leaves a solid, with no barrier, as a bare adatom. On a flat face a lone one usually lies well above the solid, so the last ligand may leave more easily at a real step or island. A metal atom can also do so with one of the face's O, as at a kink, and in a further run with one halogen. Either can give etching, which may or may not be real. Where DFT's layers of a compound film's own elements, or of Al or Zn, gather into islands, atoms also pass straight between those and the solids, which can speed etching as well as growth, though a step's values are a lone adatom's. Other atoms first have to leave theirs.", "simulation": "Our own mean-field rate equations, with 15 sites a nm² and nothing fitted to measurements, ran from the clean face for up to 100 cycles. Residues can go on building up for thousands, so even a growth that isn't marked as still changing may later fall, or stop. By-products never return, one with a metal, Si or B but no C or H leaves no faster than its vapour pressure in that functional allows (where it isn't also a reactant, and the calculated solids and 100 Pa of O2 can make it up; RPBE's is often many powers of ten above the others', and can give false etching), and the face keeps its structure. In a cycle, residues stay on top and block the face, and a solid that their chemical potentials favour is only noted. The precursor was also run by itself, on the steps that all its cycles on this face share, and once more with its metal's carbides, nitrides, oxides and phosphides free to grow and one atomic layer of the film within reach. Any carbon of its own can also become graphite, with no barrier, in a third such run, and in no other. In those three its own O, and its N except on a nitride, are crowded as its other fragments are. No other solid has a surface of its own, so the model can miss the growth of an oxide that ends a real window. The cycles ended sooner only where they repeated exactly, or were very slow to integrate. Any others are marked as still changing if their deposit varied by over 5% plus 0.005 atoms a nm² in the last 30, unless they swing. A swing's mean can depend on the time steps. The metal and each calculated compound of the film's two elements can grow, with no barrier to nucleation or to mixing, though a bare metal atom reaches a compound only through its pure solid, and one atomic layer of the earlier film can react in each cycle, or in the whole of a reactant's run by itself. Many windows rest on that depth. Si or B that nothing takes up stays adsorbed, so its dose limits itself by assumption. Bare foreign adatoms that are under 1e-20 a site name no solid, unless the face also holds islands of them, or bare carbon chains. A gas whose solids weren't calculated is assumed to have another halide's vapour pressure: RuCl3 takes RuI3's. In rev-vdW-DF2 at 300 °C, 37 pairs of one metal's like chlorides, bromides and iodides, of which at least one was under 100 Pa, differed by a mean 0.8 powers of ten (6% of the free energy of vaporisation), and Mo's and Rh's fluorides by up to 4.", "crowding": "A fragment's binding weakens as in DFT's layers of it, or of one with the same two or more atoms other than H, and steeply beyond the densest, which a small cell can make too sharp for a large ligand. Any other, and NH3, is raised by the layer's spreading pressure times its van der Waals footprint, and if it's volatile by at most its binding. Any attraction in DFT's layers is left out, unless single atoms gather into islands. A gas with a calculated vapour pressure counts as volatile above 1e-4 Pa, a sharp switch that can itself start or stop the growth. Only this cycle's own layers lend their curves, so another cycle on this face may crowd the same fragment differently. A molecule that may lie on top of the layer takes almost no room, so one that evaporates slowly can pile up past a layer. A metal complex's saddle is raised as its reactants are, and any other by the mean of its two sides. There are no hydrogen bonds between unlike species, so NH3 and H2O are hindered too much. In 5678 of our rev-vdW-DF2 calculations of a fragment or a saddle in a layer of another, made after this rule was chosen, the mean rise was 0.52 eV, and 0.80 eV by this rule, whose mean error was 0.50 eV (77% of the rises' mean size). 40% of those layers were of O, CO, Cl or F, and 75% on pure metals. A full layer can jam, since a step's products need their whole size in it, which can give a false lack of growth. Growth can be very sensitive to those sizes: making one residue 7% smaller cut one cycle's a hundredfold, and giving fragments that differ only in H their own sizes, in place of one, moved some onsets by over 200 K, in several functionals alike. The model also assumes that H crowds only H, that bare metal atoms crowd only each other, that a co-reactant's own O, N, halogen, Si, B, Al or Zn species crowd only each other (but for O beside a halide or oxide precursor), and that all the rest crowd each other. In DFT's layers those groups do crowd each other. The assumption stands in for a real layer's defects and for reactions on top of it, so the groups' amounts can add up to more than a real face holds. One further run has a single group."}, "checks_against_measurements": ["This model missed our pass mark against published processes (70% of each outcome right, and temperatures within 50 K, better than guessing their median and 75% in order). So did an earlier version, whose cases guided its changes. It ran at its own doses, on flat faces, and is fitted to no case, but wasn't built blind to any. Growth counted, self-limited or not, at any temperature that the paper tried, unless one foreign solid stayed favoured. The figures are rev-vdW-DF2's. Its new cases are too few for a pass. Of 6 processes that grew the metal, it grew it in 3, but all of those are just old cases with one more dose. In 6 that grew an oxide or a nitride, it grew no metal, but nothing else either. For 7 precursors, its temperatures of decomposition were a mean 219 K from the published ones (42% of the absolute temperature; +162 K with its sign), or 120 K (23%; +40 K) if their carbon can become graphite, against 85 K for guessing their median. Many of the published ones are only upper bounds, and one is disputed. On the old cases, which are no test of the changes, it grew the metal in 19 of the 24 that did (RPBE in 4, and rev-vdW-DF2 in 2 if every adsorbate crowds every other), and wrongly in 3 of the 11 that didn't. It was off by 78 K (16%; +58 K) in 18 lowest reported temperatures of growth, against 47 K for guessing, and by 267 K (50%; +255 K) in 8 of decomposition, or 126 K (24%; +37 K) with graphite, against 86 K. Temperatures outside 50 to 650 °C count as those ends, and without graphite 9 of the 15 precursors didn't decompose below 650 °C. Most of the processes that grew the metal burn the ligands of Ru, Rh or Ir, and none confirms the model's growth from a chloride, or of a silicide or an aluminide.", "Against the tabulated enthalpies of 26 whole reactions of 12 precursors (halides, carbonyls and RuO₄), for each molecule of precursor, the mean absolute error was 1.57 eV (47% of the mean size) in rev-vdW-DF2, 1.59 (47%) in r²SCAN+rVV10, 1.94 (57%) in optB88-vdW and 1.76 (52%) in RPBE. Every one was too far uphill in every method, so the methods' spread doesn't show this error. VASP repeated three of them in all but RPBE, and was a further 0.05 to 0.36 eV uphill (2% to 13% of the error). In rev-vdW-DF2, 93 differences between them of over 0.3 eV (5.1 on average) were 15% off, and 95% had the right sign. So rev-vdW-DF2 missed our pass mark (0.5 eV and 15%). For 3 that burn two precursors' ligands, the mean absolute error was 5.53 eV (8.9% of the mean size) in rev-vdW-DF2, 4.46 (7.1%) in r²SCAN+rVV10, 5.67 (9.1%) in optB88-vdW and 4.88 (7.8%) in RPBE. So rev-vdW-DF2 missed our pass mark (the same).", "Against 15 barriers of small molecules on Ru, Rh, Ir and NiAl, derived from measurements (three are those of functionals that match molecular beams, one of them RPBE), the mean absolute error was 0.41 eV (46% of the mean size) in rev-vdW-DF2, 0.50 (55%) in r²SCAN+rVV10, 0.35 (39%) in optB88-vdW and 0.16 (18%) in RPBE. On average rev-vdW-DF2 put the 7 from the gas 0.56 eV (77%) too low, the 5 splittings on the surface 0.29 eV (31%) too low and the 3 recombinations 0.28 eV (22%) too high. In rev-vdW-DF2, 29 differences between them of over 0.2 eV (0.87 on average) were 58% off, and 86% had the right sign. So rev-vdW-DF2 missed our pass mark (0.2 eV and 25%, with differences under 50% off and 85% right in sign). RPBE met it. Trends between faces are barely tested. No measured case had a halogen, a precursor or a large ligand, or was on Mo or a silicide.", "Against 9 binding energies of H, O and small molecules on Ru, Rh and Ir, derived from measurements, the mean absolute error was 0.33 eV (29% of the mean size) in rev-vdW-DF2, 0.49 (43%) in r²SCAN+rVV10, 0.33 (29%) in optB88-vdW and 0.29 (25%) in RPBE. In rev-vdW-DF2, all of them were too strong. RPBE's error is mostly that of NH₃ and two alkanes, which it binds too weakly or not at all. In rev-vdW-DF2, 7 differences between them of over 0.2 eV (0.61 on average) were 25% off, and 100% had the right sign. So rev-vdW-DF2 missed our pass mark (0.2 eV and 25%, with differences under 50% off and 85% right in sign). Trends between faces are barely tested. No measured case had a halogen, a precursor or a large ligand, or was on Mo or a compound."], "this_network": {"fragments": 25, "steps": {"with a saddle": 30, "with an estimated top": 3, "dropped, since a fragment of theirs falls apart by itself": 1}, "layers": 7}, "how_steps_are_given": "Each functional's list is the reaction energy and the barrier (electronic, in eV), and log10 of the rate constant per second at 200, 300 and 400 °C. All are for the bare face, and count from reactants that lie apart, so crowding changes them. A rate is the constant times each reactant's coverage, and a landing's is for one site at its dose's pressure. The bonds and the prefactor are rev-vdW-DF2's, and the prefactor goes with the electronic barrier at 300 °C. The lists of fastest steps rank only scissions, chosen transfers and desorption, and not additions or most other reverse steps, which may be faster.", "cycle": {"simulation": "rev-vdW-DF2's at 175 °C", "outcome": "self-limited growth, off the film's composition", "its last cycle's balance for each Ru atom, to two figures, without traces but with side reactions, which an endless supply of gas can make huge": "0.096 [RuCl4]2(g) + 0.81 RuCl4(g) + 2 H2(g) → Ru(s) + 4 HCl(g)", "route": "One closed route along that cycle's net flows, for one unit of Ru. Others run beside it, so its net reaction needn't be the balance. On balance this route takes up no SiCl4.", "net": {"reaction": "RuCl4(g) + 2 H2(g) → Ru(s) + 4 HCl(g)", "electronic energy, and free energy at 200, 300 and 400 °C with each gas at 1 bar, in eV": {"rev-vdW-DF2": [-1.92, -2.53, -2.66, -2.79], "r²SCAN+rVV10": [-1.86, -2.47, -2.6, -2.73], "optB88-vdW": [-1.63, -2.25, -2.38, -2.51], "RPBE": [-1.73, -2.34, -2.47, -2.6]}, "agreement": "The functionals agree on the sign at 300 °C, where they differ by up to 0.28 eV, or 11% of its mean size.", "by_other_methods": {"about": "Enthalpy at 298 K, partly from measurement. The gases and the solid's free atoms are in each method, in Gaussians, with rev-vdW-DF2's vibrations. The atoms condense by their elements' measured enthalpies of sublimation (CRC Handbook, 2000), and a compound forms from its elements in rev-vdW-DF2. It has no spin–orbit coupling, whose lowering of a heavy atom would put deposition further downhill. No rate or simulation uses it. Against the tabulated enthalpies of 12 reductions of gaseous halides and oxides by H₂, the mean absolute error was 0.46 eV (20% of the mean size) in ωB97M-V, 0.55 (23%) in ωB97M(2) and 0.35 (15%) in CCSD(T). So ωB97M-V missed our pass mark (0.5 eV and 15%). On the 26 reactions by which the slabs' methods were checked, the mean absolute error was 0.72 eV (21% of the mean size) in ωB97M-V, 0.85 (25%) in ωB97M(2) and 0.32 (9.4%) in CCSD(T). On the 3 that burn ligands, the mean absolute error was 1.68 eV (2.7% of the mean size) in ωB97M-V, 1.68 (2.7%) in ωB97M(2) and 0.32 (2.1%) in CCSD(T) (on the 1 that gave a value). No scored case had Rh or Ir.", "enthalpy_at_25_°C_eV": {"CCSD(T)": -2.94, "ωB97M-V": -3.01, "ωB97M(2)": -2.62}}}, "doses": [{"dose": "RuCl4", "sum": "RuCl4(g) → RuCl4*", "steps": [{"step": "RuCl4(g) → RuCl4*", "rev-vdW-DF2": [-4.35, 0.0, 3.7, 3.7, 3.6], "r²SCAN+rVV10": [-4.6, 0.0, 3.3, 3.7, 3.6], "optB88-vdW": [-4.27, 0.0, 3.7, 3.7, 3.6], "RPBE": [-2.34, 0.0, 3.7, 3.7, 3.6]}]}, {"dose": "H2", "sum": "RuCl4* + 2 H2(g) → Ru(s) + 4 HCl(g)", "steps": [{"step": "RuCl4* → RuCl3* + Cl*", "note": "In DFT further bonds parted beyond its top.", "rev-vdW-DF2": [0.02, 0.36, 9.5, 10.1, 10.6], "r²SCAN+rVV10": [0.07, 0.35, 9.6, 10.3, 10.7], "optB88-vdW": [0.02, 0.39, 9.2, 9.9, 10.4], "RPBE": [-0.29, 0.33, 9.8, 10.4, 10.8], "bonds_at_the_saddle": "Ru–Cl 2.83 Å", "log10_prefactor": 13.3}, {"step": "RuCl3* → RuCl2* + Cl*", "rev-vdW-DF2": [-0.17, 0.35, 9.5, 10.2, 10.6], "r²SCAN+rVV10": [-0.21, 0.35, 9.4, 10.1, 10.6], "optB88-vdW": [-0.13, 0.35, 9.5, 10.1, 10.6], "RPBE": [-0.06, 0.51, 7.8, 8.7, 9.4], "bonds_at_the_saddle": "Ru–Cl 3.47 Å", "log10_prefactor": 13.2}, {"step": "RuCl2* → RuCl* + Cl*", "rev-vdW-DF2": [0.56, 3.4, 5.1, 6.3], "r²SCAN+rVV10": [0.65, 0.88, 3.9, 5.5, 6.7], "optB88-vdW": [0.55, 0.89, 3.7, 5.4, 6.6], "RPBE": [0.38, 0.87, 4.0, 5.6, 6.7], "bonds_at_the_saddle": "Ru–Cl 3.66 Å", "log10_prefactor": 13.2}, {"step": "H2(g) → H2*", "times": "2", "rev-vdW-DF2": [-0.35, 0.0, 5.8, 5.7, 5.7], "r²SCAN+rVV10": [-0.48, 0.0, 5.8, 5.7, 5.7], "optB88-vdW": [-0.26, 0.0, 5.8, 5.7, 5.7], "RPBE": [-0.13, 0.0, 4.9, 4.8, 4.8]}, {"step": "RuCl* → Ru* + Cl*", "rev-vdW-DF2": [0.81, 0.86, 3.4, 5.0, 6.1], "r²SCAN+rVV10": [0.69, 0.73, 4.7, 6.1, 7.0], "optB88-vdW": [0.83, 0.86, 3.4, 5.0, 6.1], "RPBE": [0.95, 0.96, 2.3, 4.1, 5.4], "bonds_at_the_saddle": "Ru–Cl 4.24 Å", "log10_prefactor": 12.5}, {"step": "H2* → 2 H*", "times": "2", "rev-vdW-DF2": [-0.1, 0.09, 12.7, 12.8, 12.8], "r²SCAN+rVV10": [-0.07, 0.09, 12.7, 12.8, 12.8], "optB88-vdW": [-0.12, 0.12, 12.4, 12.5, 12.6], "RPBE": [-0.05, 0.1, 12.6, 12.7, 12.8], "bonds_at_the_saddle": "H–H 1.32 Å", "log10_prefactor": 13.6}, {"step": "Cl* + H* → HCl*", "times": "4", "rev-vdW-DF2": [0.74, 0.8, 4.9, 6.3, 7.3], "r²SCAN+rVV10": [0.75, 0.88, 4.0, 5.6, 6.6], "optB88-vdW": [0.72, 0.8, 4.8, 6.2, 7.2], "RPBE": [0.59, 0.74, 5.5, 6.8, 7.7], "bonds_at_the_saddle": "Cl–H 1.51 Å", "log10_prefactor": 13.3}, {"step": "HCl* → HCl(g)", "times": "4", "rev-vdW-DF2": [0.25, 0.25, 11.9, 12.2, 12.4], "r²SCAN+rVV10": [0.33, 0.33, 11.1, 11.6, 11.9], "optB88-vdW": [0.25, 0.25, 11.9, 12.2, 12.4], "RPBE": [-0.18, 0.0, 13.0, 13.1, 13.1], "log10_prefactor": 14.5}, {"step": "Ru* → Ru(s)", "reaction_energy_eV": {"rev-vdW-DF2": -1.86, "r²SCAN+rVV10": -1.65, "optB88-vdW": -1.77, "RPBE": -1.63}}]}]}, "competing_reactions": {"fastest_steps_of_each_reactant_and_ligand": {"RuCl4*": [{"step": "RuCl4* → RuCl3* + Cl*", "values": "as above"}, {"step": "RuCl4* + Si* → RuCl3* + SiCl*", "rev-vdW-DF2": [-0.69, 0.48, 7.5, 8.3, 9.0], "r²SCAN+rVV10": [-0.79, 0.46, 7.7, 8.5, 9.1], "optB88-vdW": [-0.7, 0.45, 7.8, 8.7, 9.2], "RPBE": [-1.29, 0.43, 8.0, 8.8, 9.4], "bonds_at_the_saddle": "Ru–Cl 2.41 Å, Cl–Si 2.29 Å", "log10_prefactor": 12.6}, {"step": "RuCl4* + H* → RuCl3* + HCl*", "note": "Its top isn't a converged saddle, but is held where a learned potential's was.", "rev-vdW-DF2": [0.75, 1.08, 2.3, 4.3, 5.8], "r²SCAN+rVV10": [0.82, 1.17, 1.3, 3.5, 5.0], "optB88-vdW": [0.74, 1.04, 2.7, 4.6, 6.0], "RPBE": [0.3, 0.76, 5.6, 7.1, 8.1], "log10_prefactor": 13.8}, {"step": "RuCl4* → RuCl4(g)", "rev-vdW-DF2": [4.35, 4.35, -27.2, -19.4, -13.9], "r²SCAN+rVV10": [4.6, 4.6, -29.9, -21.6, -15.8], "optB88-vdW": [4.27, 4.27, -26.4, -18.6, -13.2], "RPBE": [2.34, 2.34, -5.8, -1.7, 1.2], "log10_prefactor": 18.9}], "SiCl4*": [{"step": "SiCl4* → SiCl4(g)", "rev-vdW-DF2": [0.42, 0.42, 11.8, 12.4, 12.8], "r²SCAN+rVV10": [0.52, 0.52, 10.7, 11.4, 11.9], "optB88-vdW": [0.51, 0.51, 10.8, 11.6, 12.1], "RPBE": [-0.4, 0.0, 13.0, 13.1, 13.1], "log10_prefactor": 16.0}, {"step": "SiCl4* → SiCl3* + Cl*", "note": "Its top is the highest of several saddles.", "rev-vdW-DF2": [-1.08, 0.64, 5.7, 6.9, 7.7], "r²SCAN+rVV10": [-1.01, 0.72, 4.8, 6.1, 7.1], "optB88-vdW": [-0.97, 0.72, 4.8, 6.1, 7.0], "RPBE": [-0.61, 1.11, 0.7, 2.7, 4.1], "bonds_at_the_saddle": "Si–Cl 2.15 Å", "log10_prefactor": 12.5}], "H2*": [{"step": "H2* → 2 H*", "values": "as above"}, {"step": "H2* → H2(g)", "rev-vdW-DF2": [0.35, 0.35, 11.5, 12.1, 12.4], "r²SCAN+rVV10": [0.48, 0.48, 10.1, 10.9, 11.4], "optB88-vdW": [0.26, 0.26, 12.5, 12.8, 13.1], "RPBE": [0.13, 0.13, 13.0, 13.1, 13.1], "log10_prefactor": 15.1}, {"step": "H2* + Cl* → HCl* + H*", "rev-vdW-DF2": [0.63, 0.76, 5.2, 6.4, 7.3], "r²SCAN+rVV10": [0.67, 0.84, 4.4, 5.8, 6.8], "optB88-vdW": [0.6, 0.74, 5.4, 6.6, 7.5], "RPBE": [0.54, 0.72, 5.7, 6.8, 7.7], "bonds_at_the_saddle": "H–H 1.17 Å, H–Cl 1.51 Å", "log10_prefactor": 13.1}]}, "the_precursor_alone": {"about": "One dose and purge of the precursor on the clean face at 400 °C, in rev-vdW-DF2's simulation.", "gases_given_off_less_taken_up_per_nm2": {"Cl2(g)": 44, "RuCl4(g)": -32, "SiCl4(g)": 7.5, "RuCl3(g)": 0.031}, "left_on_each_nm2": {"Cl*": 8.2}, "doubt": "For its gases to leave at 400 °C, the model's crowding has to weaken their binding: Cl2's by at least 1.1 eV. On a real face they may stay, or react in another way.", "one_of_its_routes": "RuCl4(g) → Ru(s) + 2 Cl2(g)", "steps": [{"step": "RuCl4(g) → RuCl4*", "values": "as above"}, {"step": "RuCl4* → RuCl3* + Cl*", "values": "as above"}, {"step": "RuCl3* → RuCl2* + Cl*", "values": "as above"}, {"step": "RuCl2* → RuCl* + Cl*", "values": "as above"}, {"step": "RuCl* → Ru* + Cl*", "values": "as above"}, {"step": "2 Cl* → Cl2(g)", "times": "2", "note": "No minimum was found for Cl2*, whose pieces stand for it.", "rev-vdW-DF2": [3.25, 3.25, -19.3, -13.4, -9.3], "r²SCAN+rVV10": [3.52, 3.52, -22.2, -15.8, -11.3], "optB88-vdW": [3.24, 3.24, -19.2, -13.3, -9.2], "RPBE": [2.45, 2.45, -10.7, -6.3, -3.2], "log10_prefactor": 15.2}, {"step": "Ru* → Ru(s)", "values": "as above"}]}, "by_thermodynamics": {"about": "Each reactant's most favourable overall reaction by itself or with the film, whatever its rate, among the calculated solids and this network's gases, by rev-vdW-DF2's free energy at 300 °C.", "RuCl4": {"reaction": "RuSi(s) + RuCl4(g) → 2 Ru(s) + SiCl4(g)", "electronic energy, and free energy at 200, 300 and 400 °C with each gas at 1 bar, in eV": {"rev-vdW-DF2": [-3.69, -3.5, -3.47, -3.43], "r²SCAN+rVV10": [-3.68, -3.49, -3.46, -3.42], "optB88-vdW": [-3.74, -3.56, -3.53, -3.49], "RPBE": [-3.27, -3.08, -3.05, -3.01]}, "agreement": "The functionals agree on the sign at 300 °C, where they differ by up to 0.48 eV, or 14% of its mean size."}, "SiCl4": "none", "H2": "none"}, "decomposition_in_the_gas": {"method": "Single points in Gaussian bases in our DFT code, on PBE0-D3(BJ) structures, for the single steps that a search with the learned potential OrbMol-v2 found likeliest. Saddles have transition-state theory's rates, and bonds that break without one a ceiling, from rejoining at every collision. The rates are for 10 Pa of the vapour in 100 Pa of N2, and are forward ones alone, so less is lost where the products rejoin. Surfaces, chains and routes of several steps aren't counted, and can be far faster. Against 5 measured rates of silanes' and aluminium alkyls' eliminations at high pressure, the rates were off by a mean factor of 18.1 in ωB97M-V, 19.8 in PBE0-D3(BJ) and 86.0 in r²SCAN-D4. As free-energy barriers, in ωB97M-V, 8 differences between them of over 0.2 eV (0.68 on average) were 29% off, and 100% had the right sign. So ωB97M-V missed our pass mark (tenfold, with differences under 50% off and 85% right in sign). No transition metal's rate was checked, nor the slowing at low pressure. These rates aren't in the simulation.", "RuCl4": {"fastest_at_400_°C": "RuCl4 → RuCl3 + Cl", "doubts": ["Some of these results are doubtful; see the notes after them."], "log10 of a ceiling on the calculated channels' forward rate per second at 200, 300 and 400 °C": {"ωB97M-V": [-10.2, -6.2, -3.5], "PBE0-D3(BJ)": [-10.6, -6.5, -3.8], "r²SCAN-D4": [-12.3, -7.9, -4.9], "ωB97M(2)": [-12.5, -8.1, -5.0], "CCSD(T)": [-9.8, -5.9, -3.2]}, "notes_on_the_results": {"doubts": ["The fastest channel, RuCl4 → RuCl3 + Cl, needs a change of spin, so its real rate may be lower by many powers of ten."]}}, "SiCl4": {"fastest_at_400_°C": "SiCl4 → SiCl3 + Cl", "log10 of a ceiling on the calculated channels' forward rate per second at 200, 300 and 400 °C": {"ωB97M-V": [-33.7, -25.2, -19.3], "PBE0-D3(BJ)": [-31.8, -23.6, -18.0], "r²SCAN-D4": [-31.6, -23.5, -17.9], "ωB97M(2)": [-33.3, -24.9, -19.1], "CCSD(T)": [-32.7, -24.4, -18.6]}}, "H2": {"fastest_at_400_°C": "H2 → 2 H", "log10 of a ceiling on the calculated channels' forward rate per second at 200, 300 and 400 °C": {"ωB97M-V": [-39.8, -31.6, -25.8], "PBE0-D3(BJ)": [-38.0, -30.1, -24.5], "r²SCAN-D4": [-39.4, -31.3, -25.6], "ωB97M(2)": [-39.8, -31.6, -25.8], "CCSD(T)": [-40.2, -31.9, -26.1]}}}}, "simulated_growth": {"about": "Simulated every 25 °C. Growth is the metal's atoms a nm² in the last cycle, and counts from 0.15. It's unlimited, as in chemical vapour deposition, if it's over 30 or if a dose of the precursor by itself still deposits over a quarter as much after 200 to 1,900 s of it, on the shared steps, which lack any traps or routes that this cycle's add. That deposit may then still be changing, by tenfold or more. What one reactant deposits otherwise is named at about that share, and etching is a net loss of the metal. Such rates assume an endless supply of gas. Self-limited growth needn't be saturated, since the cycle may clear the residues that stop a reactant by itself. A window is where growth is self-limited, the metal's share of the deposit is within 9 at.% of the film's, the precursor doesn't go on depositing with its residues, and no foreign solid is named. One is named only if it's favoured at the end of every dose (in unlimited growth, of the precursor's), among the elements and the incomplete set of compounds, nearly all binary, that were calculated. The face also has to hold over one atom a nm² of each of its foreign elements, even if only in whole ligands, so a solid may be favoured within a window too. Of several, the one that gains most for each of its atoms is named, though another may be more stable. All four functionals put every checked deposition from a halide, a carbonyl or RuO4 too far uphill, by about half of its enthalpy's mean size, so a lack of growth, or etching, may be false even where they agree.", "doubt": "Any metal from the precursor by itself grows at this compound face's rates, though it would soon cover the face, so such growth may be false. RuCl3 (which is assumed to be as volatile as RuI3) leaves as fast as its vapour pressure in the model allows at 400 to 600 °C in rev-vdW-DF2; 375 to 600 °C in r²SCAN+rVV10; 425 to 625 °C in optB88-vdW. That rate is an upper bound, and the pressure can be several powers of ten off, so any etching, onset or end of growth there is unsure. Each functional takes free RuCl4 at its own lowest spin, with 0 unpaired electrons in rev-vdW-DF2, but 4 in r²SCAN+rVV10. On the face they all began from rev-vdW-DF2's spin, so one that favours another may bind it too weakly, by up to several tenths of an eV. ", "rev-vdW-DF2": {"outcomes": {"50 °C": "no growth of RuSi", "75 to 275 °C": "self-limited growth, off the film's composition", "300 to 650 °C": "unlimited growth, off the film's composition"}, "°C": [100, 150, 200, 250, 300, 350, 400], "Ru in a cycle": [0.92, 2.6, 2.6, 2.7, 2.9, 5.3, 25], "Si in a cycle": [0, 0, 1.0, 0, 0, 0, 0], "Ru from the precursor alone": [0, 0, 0.015, 0.05, 0.98, 4.9, 25], "at_50_°C_where_the_cycles_give_no_growth": {"left_on_each_nm2": {"RuCl2*": 2.5, "RuCl3*": 0.9}, "most_limiting_step": "RuCl2* → RuCl* + Cl*, in the dose and purge of RuCl4. Its barrier on the bare face is 0.93 eV. Made ten times faster both ways, it raises the growth a few cycles later from 0.13 to 0.37, the most of 6 tried that pile up no residue. Over the last 20 of 200 more cycles the mean growth is 0.37 with that haste, and 0.13 without."}}, "r²SCAN+rVV10": {"outcomes": {"50 °C": "no growth of RuSi", "75 to 300 °C": "self-limited growth, off the film's composition", "325 to 650 °C": "unlimited growth, off the film's composition"}, "°C": [100, 150, 200, 250, 300, 350, 400], "Ru in a cycle": [0.87, 2.7, 2.6, 2.5, 2.4, 2.7, 7.0], "Si in a cycle": [0, 0, 0.0083, 0.018, 0, 0, 0], "Ru from the precursor alone": [0, 0, 0, 0.03, 0.4, 2.0, 6.1], "at_50_°C_where_the_cycles_give_no_growth": {"left_on_each_nm2": {"RuCl3*": 3.3}, "most_limiting_step": "Cl* + H* → HCl*, in the dose and purge of H2. Its barrier on the bare face is 0.88 eV. Made ten times faster both ways, it raises the growth a few cycles later from 0.0053 to 0.26, the most of 10 tried that pile up no residue. Over the last 20 of 200 more cycles the mean growth is 0.26 with that haste, and 0.0053 without."}}, "optB88-vdW": {"outcomes": {"50 °C": "no growth of RuSi", "75 to 275 °C": "self-limited growth, off the film's composition", "300 to 650 °C": "unlimited growth, off the film's composition"}, "°C": [100, 150, 200, 250, 300, 350, 400], "Ru in a cycle": [0.88, 2.5, 2.8, 2.5, 2.5, 4.2, 18], "Si in a cycle": [0, 0, 0.33, 0.0066, 0, 0, 0], "Ru from the precursor alone": [0, 0.014, 0.0058, 0.068, 1.1, 3.7, 17], "at_50_°C_where_the_cycles_give_no_growth": {"left_on_each_nm2": {"RuCl3*": 3.2, "RuCl2*": 0.14}, "most_limiting_step": "Cl* + H* → HCl*, in the dose and purge of H2. Its barrier on the bare face is 0.80 eV. Made ten times faster both ways, it raises the growth a few cycles later from 0.017 to 0.41, the most of 6 tried that pile up no residue. Over the last 20 of 200 more cycles the mean growth is 0.41 with that haste, and 0.017 without."}}, "RPBE": {"outcomes": {"50 to 75 °C": "no growth of RuSi", "100 to 175 °C": "self-limited growth, off the film's composition", "200 to 300 °C": "no growth of RuSi", "325 to 375 °C": "self-limited growth, off the film's composition", "400 to 650 °C": "unlimited growth, off the film's composition"}, "°C": [100, 150, 200, 250, 300, 350, 400], "Ru in a cycle": [0.56, 1.8, 0, 0.0062, 0.096, 0.5, 1.4], "Si in a cycle": [0, 0, -0.075, 0, 0, 0, 0], "Ru from the precursor alone": [0, 0, 0, 0, 0, 0.012, 0.37], "where_the_film_loses_almost_only_Si,_which_can't_last": "200 °C", "at_75_°C_where_the_cycles_give_no_growth": {"left_on_each_nm2": {"RuCl2*": 3.2, "Cl*": 0.14, "RuCl*": 0.07}, "most_limiting_step": "RuCl* → Ru* + Cl*, in the dose and purge of H2. Its barrier on the bare face is 0.96 eV. Made ten times faster both ways, it raises the growth a few cycles later from 0.043 to 0.23, the most of 7 tried that pile up no residue. Over the last 20 of 200 more cycles the mean growth is 0.23 with that haste, and 0.043 without. It makes a bare adatom, which real growth may not need."}}, "rev-vdW-DF2, if every adsorbate crowds every other": {"50 to 100 °C": "no growth of RuSi", "125 to 275 °C": "self-limited growth, off the film's composition", "300 to 650 °C": "unlimited growth, off the film's composition"}, "rev-vdW-DF2, if a metal atom can join or leave the film with one halogen, as at a kink": {"50 to 175 °C": "self-limited growth, off the film's composition", "200 to 650 °C": "unlimited growth, off the film's composition"}}, "one_simulated_cycle": {"about": "Cycle 91 of rev-vdW-DF2's simulation at 175 °C, on each nm². Only the largest amounts are given.", "doses": [{"dose": "RuCl4", "gases_given_off_less_taken_up": {"RuCl4(g)": -2.1, "[RuCl4]2(g)": -0.25, "Cl2(g)": 0.02}, "left_after_its_purge": {"RuCl4*": 1.4, "RuCl3*": 1.2, "Cl*": 1.1}, "change_in_solids": {}}, {"dose": "SiCl4", "gases_given_off_less_taken_up": {"RuCl4(g)": 0.027}, "left_after_its_purge": {"RuCl4*": 1.3, "RuCl3*": 1.3, "Cl*": 1.2}, "change_in_solids": {}}, {"dose": "H2", "gases_given_off_less_taken_up": {"HCl(g)": 10, "H2(g)": -5.1}, "left_after_its_purge": {}, "change_in_solids": {"Ru(s)": 2.6}}]}, "simulated_window_up_to_400_°C": {"rev-vdW-DF2": "none", "r²SCAN+rVV10": "none", "optB88-vdW": "none", "RPBE": "none", "agreement": "No functional has one.", "rev-vdW-DF2, if every adsorbate crowds every other": "none", "rev-vdW-DF2, if a metal atom can join or leave the film with one halogen, as at a kink": "none", "self-limited growth, without the window's other conditions": {"rev-vdW-DF2": "75 to 275 °C", "r²SCAN+rVV10": "75 to 300 °C", "optB88-vdW": "75 to 275 °C", "RPBE": "100 to 175 and 325 to 375 °C"}}}